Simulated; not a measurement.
{"reaction": "Te(nPr)2 → TeH(nPr) + propene", "what": "β-Hydride elimination from nPr in dipropyltellurium, in the gas", "ligands": {"nPr": "propyl"}, "about": "Each species is calculated as one uncharged molecule in vacuum, in its lowest form found, whatever its form in a real solid, liquid or vapour. Molecules are chosen to fill series, and some have never been made.", "series": ["β-Hydride elimination from nPr in M(nPr)2, in the gas", "β-Hydride elimination from X in TeX2, in the gas"], "method": {"program": "The DFT code, in Gaussian basis sets, with all electrons and scalar relativity (X2C).", "structures": "Shapes, conformers and spins were searched with the learned potential OrbMol-v2. The lowest few of each spin were then relaxed in PBE0-D3(BJ), which also gave the harmonic vibrations. That used x2c-TZVPPall on C and H, and the energies' basis on other atoms.", "energies": "Single points on those structures, each with a search for lower electronic states, in x2c-TZVPPall (quadruple zeta from K on) with added diffuse functions, and with no counterpoise correction. Open shells are unrestricted, and so is a singlet where that lowers it. Each species has the spin that is lowest in ωB97M-V, which is the main method. ωB97M(2) is a double hybrid.", "CCSD(T)": "On restricted Hartree–Fock orbitals, in x2c-TZVPPall, plus MP2's change on going to x2c-QZVPPall with added diffuse functions. Hf to Hg instead have cc-pwCVTZ-PP and cc-pwCVQZ-PP, with core potentials. The valence is correlated, with any shells just under it, and the rest is frozen. It isn't extrapolated to a complete basis.", "thermal_terms": "An ideal gas at 1 bar, of rigid rotors with PBE0-D3(BJ)'s unscaled harmonic vibrations. The entropy of modes under about 100 cm⁻¹ is damped by Grimme's formula. Only one conformer counts, so entropies and free energies of floppy molecules are rough. All the methods share these terms, and the spin–orbit shift.", "charges_and_bond_orders": "Intrinsic charges and spin populations come from the DFT code's own form of intrinsic atomic orbitals, and bond orders are Wiberg–Mayer indices in similar orbitals.", "spin_orbit_coupling": "Its shift is that of self-consistent two-component PBE0, in a triple-zeta basis with spin–orbit core potentials on heavy atoms. A light degenerate radical has its first-order lowering instead, and a free F, Cl or Br atom has its hydride's shift plus that lowering (an atom's from the DFT code's built-in PBE atom)."}, "check_against_measurements": "This kind of step is unchecked, as the check had no such case. On 16 measured enthalpies of reductive elimination (of H2, CH4, SiH4 or a halogen, mostly from groups 13 and 14), ωB97M-V is off by a mean of 11 kJ/mol (3.7%), and passes the marks that were set beforehand.", "check_of_the_search": "Of 139 random reactions that were searched again, with 2.5 times the effort and other random starts, 0 of 263 species and 2 of 32 saddles came out over 4 kJ/mol lower. The largest fall in a barrier was 41 kJ/mol (13%). The reaction enthalpies moved by a mean of 0.1 kJ/mol (0.04%). That leaves out 1 whose repeat hadn't ended.", "products_less_reactants": {"enthalpy_at_298_K_kJ_per_mol": {"ωB97M-V": 86.3, "PBE0-D3(BJ)": 97.3, "r²SCAN-D4": 88.7, "ωB97M(2)": 90.9, "CCSD(T)": 88.3}, "agreement": "The 5 values agree on its sign. They span 11 kJ/mol, or 13% of ωB97M-V's.", "its_parts_kJ_per_mol": {"ωB97M-V electronic energy": 104.6, "spin–orbit shift": 0.1, "PBE0-D3(BJ) zero-point energy": -20.1, "heating to 298 K": 1.6}, "PBE0-D3(BJ)_entropy_at_298_K_J_per_mol_K": 180, "ωB97M-V_Gibbs_energy_at_1_bar_kJ_per_mol": {"298 K": 32, "500 K": -6, "700 K": -45}, "D3(BJ)_dispersion's_part_of_PBE0's_value_kJ_per_mol": 12.4}, "barrier": {"path": "One step, in the reactant's spin, in which a hydrogen moves from the ligand's β carbon to the centre, through a four-membered ring. No other mechanism was searched, and one may be faster.", "no_result": "The learned potential OrbMol-v2 found a saddle point, but neither PBE0-D3(BJ) nor ωB97M-V gave one from it that joins these reactants and products. That doesn't show that there is none."}, "species": [{"species": "Te(nPr)2", "name": "dipropyltellurium", "formula": "C6H14Te", "spin": "singlet", "starts_relaxed": {"by the learned potential": 32, "by DFT, until clearly higher": 3}, "in_PBE0-D3(BJ)": {"bonds_to_the_centre": [{"ligand": "nPr", "count": 2, "distances_Å": {"Te–C": 2.148}, "bond_order": 0.97, "relaxed_force_constant_N_per_m": 208, "ligand's_intrinsic_charge_e": -0.12}], "angles_degrees": {"C–Te–C": [96]}, "centre's_charge_e": {"intrinsic": 0.24, "Bader": 0.38}, "dipole_moment_D": 1.69, "highest_filled_level_eV": -5.61, "orbital_gap_eV": 5.17, "zero_point_energy_kJ_per_mol": 493.4, "entropy_at_298_K_J_per_mol_K": 426, "strongest_harmonic_infrared_bands_[cm⁻¹,km/mol]": [[1493, 30], [3043, 77], [3071, 34], [3118, 94], [3129, 47]], "atoms_Å": "Te 0.000 0.000 0.000; C 2.223 2.937 -2.568; C 1.192 1.907 -2.130; C 1.409 1.464 -0.698; H 2.183 3.827 -1.935; H 2.054 3.254 -3.599; H 3.235 2.532 -2.505; H 0.189 2.331 -2.238; H 1.226 1.035 -2.789; H 2.381 0.981 -0.575; H 1.376 2.307 -0.007; C -3.015 3.327 0.052; C -1.753 2.530 0.347; C -1.745 1.196 -0.371; H -3.115 3.524 -1.018; H -3.007 4.288 0.569; H -3.907 2.783 0.372; H -1.654 2.364 1.423; H -0.878 3.115 0.047; H -2.577 0.566 -0.046; H -1.835 1.320 -1.450"}}, {"species": "TeH(nPr)", "name": "hydrido(propyl)tellurium", "formula": "C3H8Te", "spin": "singlet", "starts_relaxed": {"by the learned potential": 32, "by DFT, until clearly higher": 3}, "in_PBE0-D3(BJ)": {"bonds_to_the_centre": [{"ligand": "H", "count": 1, "distances_Å": {"Te–H": 1.658}, "bond_order": 0.99, "relaxed_force_constant_N_per_m": 272, "ligand's_intrinsic_charge_e": -0.03}, {"ligand": "nPr", "count": 1, "distances_Å": {"Te–C": 2.157}, "bond_order": 0.98, "relaxed_force_constant_N_per_m": 199, "ligand's_intrinsic_charge_e": -0.09}], "angles_degrees": {"C–Te–H": [95]}, "centre's_charge_e": {"intrinsic": 0.12, "Bader": 0.39}, "dipole_moment_D": 1.47, "highest_filled_level_eV": -6.08, "orbital_gap_eV": 5.4, "zero_point_energy_kJ_per_mol": 264.0, "entropy_at_298_K_J_per_mol_K": 342, "strongest_harmonic_infrared_bands_[cm⁻¹,km/mol]": [[1220, 22], [2148, 45], [3024, 31], [3116, 25], [3127, 26]], "atoms_Å": "Te 0.000 0.000 0.000; H -1.017 -1.304 -0.120; C -3.369 0.826 -0.919; C -2.240 1.785 -1.244; C -0.935 1.101 -1.601; H -3.547 0.134 -1.746; H -4.299 1.363 -0.727; H -3.136 0.234 -0.032; H -2.076 2.463 -0.403; H -2.530 2.412 -2.096; H -0.171 1.823 -1.891; H -1.054 0.398 -2.426"}}, {"species": "propene", "name": "propene", "formula": "C3H6", "smiles": "C=CC", "spin": "singlet"}], "run_times": ["search over shapes, conformers and spins, with the learned potential OrbMol-v2, 3 runs (9 to 21 atoms): 18 to 124 s each on 4 vCPUs (AMD EPYC).", "PBE0-D3(BJ) relaxations and vibrations, in the DFT code (21 atoms): 511 s on 8 vCPUs (Intel Xeon).", "single points in four functionals, with PBE0's charges and bond orders, in the DFT code (21 atoms): 152 s on 8 vCPUs (AMD EPYC).", "PBE0-D3(BJ) relaxations and vibrations, in the DFT code, 2 runs (9 to 12 atoms): 12 to 185 s each on 4 vCPUs (AMD EPYC).", "single points in four functionals, with PBE0's charges and bond orders, in the DFT code, 2 runs (9 to 12 atoms): 27 to 94 s each on 4 vCPUs (AMD EPYC).", "PBE0 single points without and with spin–orbit coupling, in the DFT code (21 atoms): 14 s on 8 vCPUs (AMD EPYC).", "CCSD(T) in a triple-zeta basis, and MP2 in a quadruple-zeta one, in the DFT code (21 atoms): 253 s on 32 vCPUs (AMD EPYC).", "PBE0 single points without and with spin–orbit coupling, in the DFT code, 2 runs (9 to 12 atoms): 4 to 9 s each on 4 vCPUs (AMD EPYC).", "CCSD(T) in a triple-zeta basis, and MP2 in a quadruple-zeta one, in the DFT code (12 atoms): 38 s on 16 vCPUs (AMD EPYC).", "CCSD(T) in a triple-zeta basis, and MP2 in a quadruple-zeta one, in the DFT code (9 atoms): 7 s on 8 vCPUs (AMD EPYC).", "search for the saddle point, with the learned potential OrbMol-v2 (21 atoms): 937 s on 4 vCPUs (AMD EPYC).", "PBE0-D3(BJ) saddle search and vibrations, in the DFT code (21 atoms): 3,508 s on 8 vCPUs (AMD EPYC).", "ωB97M-V saddle search, relaxations and vibrations, in the DFT code (21 atoms): 1,615 s on 16 vCPUs (AMD EPYC)."]}